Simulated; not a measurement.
{"material": "amorphous SiO₂/largely crystalline HfO₂ with an oxide layer of 50% Ce and 50% Dy", "family": "dipole layers between amorphous silica and largely crystalline hafnia", "design": {"dopant": "Ce", "codopant": "Dy", "share": 50}, "added_cations_1e14_per_cm2": {"Ce": 3.63, "Dy": 3.63}, "method": "Learned potentials made this structure. NEP89 quenched the two films, and PET-MAD relaxed them, and then, with every mass set to 25 u, melted the middle of the stack at 5000 K, held it at 3200 K for 4.5 ps, cooled it to 1400 K in 9 ps and then to 100 K, and relaxed it. r²SCAN in our DFT code at 500 eV (PAW, Γ point, dipole correction) then relaxed it for up to 12 steps, towards 0.12 eV/Å. Atoms tagged 0 stayed where the potentials put them, and those tagged 2 moved as one body. The undoped stacks' and crystalline oxides' values were calculated beforehand in our DFT code, with the same PAW files. A threshold shift is the vacuum step of a blank, which is the same stack with a layer of HfO₂, less this stack's. The learned potential is poor for open 4f shells, so it melted Y in place of Dy, and only the DFT relaxation tells the two apart. There Dy is trivalent, with its 4f electrons held in the core, so their levels are left out of the gap.", "check_against_measurements": "This method missed its check: for six elements, differences between mean shifts were 0.32 V off, where 0.25 was allowed and predicting no change gives 0.44. That supports a large change's direction, and not its size. The other quantities are unchecked. No measured shift was compared for Ce. Measured with Dy alone, in other stacks: about −0.25 V from a 1 nm cap, of which an unknown share reached the interface (Van Elshocht et al., Journal of Vacuum Science and Technology B 27, 209, 2009).", "limits": "There is no silicon channel, gate metal or fixed charge, and the layer was put at the interface by hand. The potentials have no explicit long-range electrostatics. PET-MAD's energies favour large dipoles more than r²SCAN's do, so it probably exaggerates differences between layers. The slab's free faces can set its gap. The melt's height is fixed by an assumed volume for each oxide, which the added thickness mostly repeats.", "note": "This is one small glass. Its step scatters from glass to glass by 0.6 to 1.2 V, depending on the layer, so only the mean of many is a prediction. A state's shares are as our DFT code divides it among the atoms, and another division would give other shares.", "caution": "Some of these results are doubtful; see the notes after them.", "zero_of_the_shifts": "The blank only adds HfO₂ to HfO₂, which should shift nothing, yet its vacuum step lies 0.26 ± 0.05 V from that of the stack with no layer, for an unknown cause. So the zero of these shifts is unsure by about that much, and those from the blank were mostly more negative than the measured ones.", "threshold_shift_of_all_cells_V": {"mean": -0.493, "standard_error": 0.064, "cells": 121, "mean_from_the_stack_with_no_layer": -0.224}, "r2SCAN": {"vacuum_step_hafnia_less_silica_eV": 0.505, "slab_gap_eV": 1.361, "highest_filled_state_shares": {"O": 0.96, "Si": 0.0, "Hf": 0.04, "Dy": 0.0, "Ce": 0.0}, "lowest_empty_state_shares": {"O": 0.04, "Si": 0.0, "Hf": 0.0, "Dy": 0.0, "Ce": 0.96}, "threshold_shift_V": -2.411, "largest_force_left_eV_per_angstrom": 0.115, "dopants": {"Ce": {"effective_coordination_number": 4.23, "oxygen_bond_angstrom": 2.145, "share_of_its_oxygens_on_Si": 0.33, "share_of_its_oxygens_on_Hf": 0.6}, "Dy": {"effective_coordination_number": 6.55, "oxygen_bond_angstrom": 2.297, "share_of_its_oxygens_on_Si": 0.32, "share_of_its_oxygens_on_Hf": 0.64}}, "Si_O_Si_bridges": 41, "oxygens_on_one_Si": 13, "O_O_bonds": 0}, "structure_from_the_learned_potentials": {"cell_angstrom": [10.5, 10.5, 30.0], "elements": "O O O O O Si O Si O O O O Si O Si O Si O Si O O O O Si O Si Si Si O Si O O O Si O Si Si O Si Si O O Si O O Si O Si O O O O O O O Si Si O O O O Si O O O O O O Si O O Si O Hf O O O O Hf Hf O O Hf O O Hf O O Hf O Hf O O O O O Hf O Hf O O O O O O O Hf O O O Hf Hf Hf O O Hf O Hf Hf O O O Hf Hf Hf O O O O O O Hf Hf Hf O O Hf O O O O O O Hf Dy Ce O O O O Dy O Ce O O Ce Ce O O O Dy O O O Dy O", "tags": "0001011101010110011000000001011011100000001011011100110001011111101111011222212112112211212122221211222212212112211212122211112221121112111112121111111111111111111111", "positions_angstrom": [[1.98, 3.914, 8.224], [7.871, 2.614, 8.341], [5.545, 5.747, 6.846], [6.752, 1.091, 12.538], [4.013, 0.08, 6.265], [3.08, 10.104, 11.815], [5.691, 4.743, 10.861], [1.906, 5.614, 11.58], [9.98, 6.447, 5.464], [8.644, 4.847, 20.386], [4.756, 4.007, 8.613], [3.751, 2.172, 18.888], [0.583, 4.335, 8.953], [6.471, 9.883, 10.437], [1.939, 7.88, 13.642], [0.914, 9.46, 9.203], [7.845, 2.907, 6.726], [2.087, 4.403, 12.643], [2.196, 10.262, 9.708], [8.814, 4.104, 6.205], [8.344, 1.584, 5.891], [6.611, 7.559, 8.523], [1.002, 4.284, 5.81], [5.262, 9.753, 6.882], [1.362, 9.98, 6.689], [8.335, 0.04, 6.413], [10.143, 5.045, 6.304], [7.492, 4.758, 16.78], [5.351, 8.254, 6.258], [6.503, 0.876, 14.167], [2.661, 9.217, 13.048], [2.798, 0.661, 8.517], [6.427, 4.768, 15.565], [5.881, 0.694, 11.229], [4.477, 0.359, 11.958], [9.176, 7.733, 6.102], [5.084, 4.227, 7.044], [10.095, 8.07, 7.399], [2.203, 3.553, 6.636], [0.196, 9.522, 7.754], [6.27, 3.27, 6.476], [4.989, 9.603, 8.468], [3.233, 3.23, 12.603], [9.394, 0.018, 7.668], [8.283, 3.231, 11.05], [4.929, 3.443, 10.142], [2.123, 1.965, 6.33], [4.956, 6.175, 11.432], [5.042, 1.189, 14.755], [5.412, 6.161, 12.972], [6.756, 10.362, 6.753], [8.835, 9.25, 5.484], [5.381, 7.544, 10.666], [7.473, 2.147, 14.646], [10.26, 2.956, 9.126], [2.582, 0.539, 6.918], [6.294, 7.138, 6.975], [3.227, 9.208, 10.417], [7.734, 7.048, 6.294], [3.389, 5.989, 11.027], [5.774, 2.026, 10.253], [8.678, 2.08, 15.775], [7.041, 9.958, 14.68], [1.392, 6.91, 12.418], [1.922, 0.564, 11.107], [10.331, 5.324, 7.906], [3.579, 3.101, 10.982], [0.921, 5.122, 10.341], [8.74, 2.905, 9.635], [4.579, 3.707, 13.387], [3.7, 4.014, 6.227], [5.816, 8.636, 9.547], [8.472, 3.45, 16.652], [1.758, 7.344, 23.009], [5.255, 0.661, 24.536], [0.007, 0.975, 22.71], [5.254, 3.468, 24.474], [1.761, 2.393, 20.859], [8.758, 2.094, 23.004], [5.364, 6.427, 18.927], [3.152, 3.613, 15.846], [1.755, 0.662, 24.531], [3.463, 3.604, 20.334], [7.08, 7.537, 18.829], [5.259, 8.721, 24.482], [5.259, 7.345, 23.013], [2.527, 10.159, 15.717], [9.273, 8.672, 16.396], [3.508, 10.01, 24.108], [1.708, 7.284, 17.17], [0.009, 10.012, 24.106], [0.646, 4.859, 15.826], [3.507, 0.976, 22.716], [8.758, 5.909, 24.534], [5.253, 5.908, 24.536], [7.012, 8.753, 22.531], [3.185, 1.641, 15.252], [0.007, 6.228, 22.714], [8.807, 6.325, 19.092], [1.768, 10.046, 20.707], [1.756, 5.908, 24.529], [3.507, 6.228, 22.714], [1.754, 3.468, 24.469], [7.007, 6.229, 22.721], [7.146, 10.106, 18.76], [3.501, 3.498, 22.519], [0.005, 4.757, 24.098], [5.352, 7.561, 20.791], [0.007, 8.748, 22.528], [5.234, 2.422, 20.948], [0.022, 9.045, 20.392], [3.504, 4.758, 24.1], [5.256, 2.094, 23.007], [5.139, 4.851, 20.171], [5.3, 10.136, 17.058], [7.009, 10.011, 24.112], [5.256, 10.094, 20.5], [1.756, 2.093, 23.0], [6.877, 3.552, 20.324], [1.761, 8.719, 24.477], [8.756, 3.47, 24.472], [0.002, 3.499, 22.515], [3.486, 8.904, 20.445], [1.496, 3.71, 17.176], [5.267, 0.753, 18.859], [8.819, 10.082, 20.665], [7.006, 3.502, 22.521], [7.008, 0.979, 22.722], [8.759, 8.72, 24.486], [1.726, 4.91, 20.668], [6.782, 2.182, 18.883], [7.006, 4.759, 24.105], [0.01, 3.77, 20.384], [7.088, 8.929, 20.446], [8.685, 7.536, 20.855], [8.762, 0.662, 24.533], [1.674, 6.358, 19.172], [1.76, 7.578, 20.853], [2.779, 4.685, 18.423], [8.752, 2.425, 20.83], [8.47, 6.082, 16.907], [3.516, 8.752, 22.526], [0.656, 8.359, 14.514], [8.759, 7.348, 23.014], [1.822, 1.021, 19.084], [7.238, 9.182, 16.694], [6.874, 4.887, 18.33], [8.479, 0.796, 16.775], [2.613, 1.953, 13.39], [5.011, 6.894, 16.889], [4.34, 5.375, 15.012], [3.545, 7.378, 19.015], [7.027, 4.21, 13.143], [10.408, 7.555, 19.004], [0.194, 2.608, 18.735], [10.435, 6.762, 15.919], [3.477, 8.558, 16.784], [0.084, 10.248, 18.557], [3.001, 7.137, 14.623], [10.1, 1.769, 15.144], [0.233, 10.41, 16.132], [0.069, 5.119, 18.614], [8.505, 5.186, 13.597], [3.407, 9.973, 18.681], [8.808, 1.109, 19.025], [1.734, 1.715, 16.832]]}, "structure_after_r2SCAN": {"cell_angstrom": [10.5, 10.5, 30.0], "elements": "O O O O O Si O Si O O O O Si O Si O Si O Si O O O O Si O Si Si Si O Si O O O Si O Si Si O Si Si O O Si O O Si O Si O O O O O O O Si Si O O O O Si O O O O O O Si O O Si O Hf O O O O Hf Hf O O Hf O O Hf O O Hf O Hf O O O O O Hf O Hf O O O O O O O Hf O O O Hf Hf Hf O O Hf O Hf Hf O O O Hf Hf Hf O O O O O O Hf Hf Hf O O Hf O O O O O O Hf Dy Ce O O O O Dy O Ce O O Ce Ce O O O Dy O O O Dy O", "tags": "0001011101010110011000000001011011100000001011011100110001011111101111011222212112112211212122221211222212212112211212122211112221121112111112121111111111111111111111", "positions_angstrom": [[1.98, 3.914, 8.224], [7.871, 2.614, 8.341], [5.545, 5.747, 6.846], [6.837, 1.092, 12.394], [4.013, 0.08, 6.265], [3.174, 10.046, 11.75], [5.745, 4.744, 10.817], [1.969, 5.579, 11.548], [9.98, 6.447, 5.464], [8.666, 4.678, 20.143], [4.756, 4.007, 8.613], [3.776, 2.001, 18.62], [0.583, 4.335, 8.953], [6.574, 9.881, 10.336], [2.002, 7.844, 13.546], [0.914, 9.46, 9.203], [7.845, 2.907, 6.726], [2.174, 4.377, 12.616], [2.214, 10.233, 9.694], [8.814, 4.104, 6.205], [8.344, 1.584, 5.891], [6.611, 7.559, 8.523], [1.002, 4.284, 5.81], [5.262, 9.753, 6.882], [1.362, 9.98, 6.689], [8.335, 0.04, 6.413], [10.143, 5.045, 6.304], [7.54, 4.588, 16.6], [5.351, 8.254, 6.258], [6.568, 0.824, 14.009], [2.838, 9.112, 12.963], [2.798, 0.661, 8.517], [6.454, 4.589, 15.403], [5.959, 0.688, 11.115], [4.566, 0.309, 11.828], [9.176, 7.733, 6.102], [5.084, 4.227, 7.044], [10.095, 8.07, 7.399], [2.203, 3.553, 6.636], [0.196, 9.522, 7.754], [6.27, 3.27, 6.476], [4.989, 9.603, 8.468], [3.302, 3.18, 12.548], [9.394, 0.018, 7.668], [8.291, 3.302, 11.031], [4.975, 3.443, 10.124], [2.123, 1.965, 6.33], [5.009, 6.16, 11.412], [5.116, 1.144, 14.601], [5.471, 6.127, 12.947], [6.756, 10.362, 6.753], [8.835, 9.25, 5.484], [5.424, 7.558, 10.68], [7.543, 2.08, 14.487], [10.26, 2.956, 9.126], [2.582, 0.539, 6.918], [6.294, 7.138, 6.975], [3.256, 9.156, 10.336], [7.734, 7.048, 6.294], [3.445, 5.971, 10.986], [5.825, 2.028, 10.162], [8.755, 1.942, 15.586], [7.087, 9.883, 14.459], [1.415, 6.884, 12.333], [1.982, 0.504, 11.106], [10.331, 5.324, 7.906], [3.618, 3.071, 10.922], [0.953, 5.103, 10.332], [8.74, 2.919, 9.633], [4.674, 3.645, 13.272], [3.7, 4.014, 6.227], [5.838, 8.634, 9.539], [8.547, 3.303, 16.479], [1.762, 7.17, 22.753], [5.259, 0.487, 24.281], [0.011, 0.8, 22.455], [5.258, 3.294, 24.219], [1.775, 2.226, 20.595], [8.762, 1.92, 22.748], [5.373, 6.258, 18.722], [3.174, 3.486, 15.686], [1.759, 0.487, 24.276], [3.472, 3.43, 20.086], [7.087, 7.377, 18.569], [5.263, 8.547, 24.227], [5.262, 7.171, 22.758], [2.586, 10.047, 15.544], [9.292, 8.49, 16.153], [3.512, 9.835, 23.852], [1.684, 7.121, 16.931], [0.013, 9.837, 23.851], [0.664, 4.718, 15.567], [3.511, 0.801, 22.461], [8.762, 5.734, 24.278], [5.256, 5.733, 24.281], [7.015, 8.579, 22.276], [3.246, 1.521, 15.146], [0.011, 6.053, 22.459], [8.816, 6.166, 18.871], [1.782, 9.888, 20.466], [1.76, 5.733, 24.274], [3.511, 6.054, 22.458], [1.758, 3.294, 24.214], [7.01, 6.055, 22.466], [7.168, 9.948, 18.509], [3.504, 3.323, 22.264], [0.008, 4.583, 23.843], [5.364, 7.386, 20.534], [0.011, 8.574, 22.273], [5.245, 2.231, 20.675], [0.044, 8.879, 20.15], [3.507, 4.584, 23.845], [5.26, 1.919, 22.752], [5.143, 4.672, 19.93], [5.316, 9.94, 16.821], [7.012, 9.837, 23.857], [5.271, 9.918, 20.255], [1.76, 1.919, 22.745], [6.894, 3.366, 20.083], [1.764, 8.545, 24.222], [8.76, 3.295, 24.217], [0.006, 3.325, 22.26], [3.488, 8.743, 20.207], [1.449, 3.572, 16.968], [5.289, 0.596, 18.636], [8.839, 9.914, 20.408], [7.009, 3.328, 22.266], [7.011, 0.804, 22.467], [8.763, 8.546, 24.23], [1.72, 4.755, 20.432], [6.807, 2.012, 18.627], [7.009, 4.584, 23.85], [0.018, 3.602, 20.151], [7.105, 8.765, 20.2], [8.677, 7.364, 20.604], [8.766, 0.488, 24.278], [1.68, 6.196, 18.936], [1.768, 7.418, 20.597], [2.777, 4.505, 18.199], [8.755, 2.254, 20.576], [8.486, 5.929, 16.683], [3.52, 8.577, 22.271], [0.723, 8.369, 14.376], [8.762, 7.173, 22.758], [1.838, 0.861, 18.84], [7.268, 9.042, 16.47], [6.906, 4.717, 18.125], [8.523, 0.636, 16.543], [2.693, 1.873, 13.281], [4.997, 6.7, 16.672], [4.338, 5.255, 14.936], [3.549, 7.21, 18.773], [7.117, 4.232, 13.121], [10.416, 7.379, 18.778], [0.19, 2.438, 18.502], [10.413, 6.604, 15.649], [3.476, 8.398, 16.6], [0.115, 10.068, 18.294], [3.024, 7.026, 14.496], [10.161, 1.623, 14.929], [0.278, 10.241, 15.916], [0.087, 4.947, 18.346], [8.58, 5.242, 13.617], [3.421, 9.808, 18.44], [8.838, 0.939, 18.79], [1.731, 1.585, 16.623]]}, "notes_on_the_results": {"known_limit": "Where our DFT code holds a lanthanide's 4f shell in the core, it uses pslibrary's PAW files with an added f projector. That projector was set by agreement with VASP, so a repeat in VASP isn't wholly independent. "}, "run_times": ["melt and quench of 2 cells with the learned potential PET-MAD, 64 runs (166 atoms): 2,069 to 6,482 s each on 4 vCPUs (AMD EPYC, Intel Xeon).", "r²SCAN relaxation in our DFT code, 128 runs (166 atoms): 449 to 12,205 s each on 16 vCPUs (AMD EPYC, Intel Xeon).", "HSE06 single point in our DFT code, 3 runs (166 atoms): 586 to 864 s each on 16 vCPUs (AMD EPYC, Intel Xeon)."]}